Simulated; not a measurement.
{"formula": "Cu2GaAlTe4", "space_group": "I-4", "property": "point defect", "of": {"defect": "Cu on Ga's site"}, "method": {"name": "r²SCAN+rVV10 supercell at one k-point, searched from several starting structures in PBEsol, corrected for its size, and set against HSE06's band edges", "program": "VASP 6.6.1, with our DFT code for the band edges and the permittivity, and pydefect 0.10.1 for the correction", "known_error": "This sort of defect wasn't checked systematically, but donors' levels deeper than 0.1 eV were 0.4 eV from measured ones on average, and anion vacancies' 0.6 eV; formation energies were 0.5 eV off for Schottky and Frenkel pairs, nearly all in halides, and a like calculation of neutral oxygen vacancies was 0.8 eV off."}, "notes": ["Charges from +2 to −4 were calculated, in a supercell of 48 atoms whose images lie 11.2 Å apart. There, at one mean-value k-point, away from Γ, VASP relaxed 20 defect structures with PBEsol, and then, with r²SCAN+rVV10, the best at each charge that the defect held. A relaxation stops, often at its first step in the second functional, once it is predicted to gain under 4 meV more in the first or 8 meV in the second, and that gain is counted. One that runs out of steps may have up to 50 meV left. The size correction (after Kumagai and Oba) uses a static permittivity of 11.4 to 12.0 by axis.", "Where Cu has a partly filled d or f shell, its levels are less sure, since r²SCAN misplaces such a shell.", "Only the nearest neighbours are listed, so longer bonds may be left out.", "The remaining notes are on the crystal's structure and ground state.", "r²SCAN+rVV10 puts Cu's and Ag's filled d levels too high, so such a compound's gap is typically 0.6 to 1.1 eV too narrow, and can close.", "With spin–orbit coupling a gap in r²SCAN+rVV10 is usually too narrow, so it needn't be nearer the real one than the gap without."], "caution": "Some of these results are doubtful; see the notes after them.", "values": {"host_band_gap_eV": 1.59, "stable_charges": [0, -1, -2], "further_charges_may_be_stable": true, "transition_levels": [{"charges": "0/-1", "above_valence_band_eV": null, "below_conduction_band_eV": null}, {"charges": "-1/-2", "above_valence_band_eV": null, "below_conduction_band_eV": null}], "formation_energy_with_fermi_level_at_valence_band_top_eV": {"0": null, "-1": null, "-2": 1.61}, "formation_energy_with_fermi_level_in_mid_gap_eV": 0.03, "growth_for_these_energies": {"favours_the_defect": "most", "chemical_potentials_from_elements_at_0_K_eV": {"Cu": -0.06, "Ga": -1.02}, "in_equilibrium_with": ["solid CuAlTe₂ from the Materials Project", "solid Cu₂GaTe₃ from Alexandria"]}, "opposite_growth": {"chemical_potentials_from_elements_at_0_K_eV": {"Cu": -0.02, "Ga": -0.41}, "in_equilibrium_with": ["solid CuAlTe₂ from the Materials Project", "solid GaTe from the Materials Project"], "adds_to_formation_energy_eV": 0.58}, "unpaired_electrons": {"0": 0, "-1": 1, "-2": 0}}, "structure": {"cell": {"a": 6.009, "c": 11.95}, "sites": [["Cu", "2a", 0, 0, 0], ["Cu", "2c", 0, 0.5, 0.25], ["Ga", "2b", 0, 0, 0.5], ["Al", "2d", 0, 0.5, 0.75], ["Te", "8g", 0.2395, 0.2497, 0.1253]], "relaxed_in": "r²SCAN+rVV10", "starting_structure": "a calculated one from the Open Quantum Materials Database"}, "ground_state": {"method": "r²SCAN+rVV10", "program": "our DFT code", "energy_above_hull_meV_per_atom": 1, "magnetic_order": "none"}, "notes_on_the_results": {"notes": ["Aligned by the mean electrostatic potential, HSE06's valence-band top lies 0.43 eV below r²SCAN+rVV10's, and its conduction-band bottom 0.18 eV above r²SCAN+rVV10's, whose gap is 0.98 eV with the supercell's settings. These values leave out spin–orbit coupling, which narrows the ground state's gap by 0.16 eV. Unless it is said below, a deep level stays put while those edges move, so its depth changes by that edge's shift.", "At a charge of 0 and −1 the hole has a wide orbital made of the band's own states, so that hole's energy is counted from the valence-band top, and moves with it from r²SCAN to HSE06. It isn't clear whether one of its orbitals shifts with a band edge from r²SCAN to HSE06, which leaves its donor level, its acceptor level and its level (−1/−2) unsettled.", "At a charge of −2, it has 4 Te at 2.56 Å, where Ga had 4 Te at 2.64 Å. At a charge of −1, with one unpaired electron and 41% of the atoms' spin on three Cu and two Te, it has 4 Te at 2.56 Å, where Ga had 4 Te at 2.64 Å. At a charge of 0, it has 4 Te at 2.54 to 2.57 Å, where Ga had 4 Te at 2.64 Å.", "At a charge of −1 the defect can capture an electron from the conduction-band bottom, which frees 1.08 eV. Its luminescence isn't settled, since its level (−1/−2) turns on whether one of its orbitals moves with a band edge, which is in doubt, so these numbers are only for information. The atoms then move, by 0.8 amu^½ Å in mass-weighted distance, and give 0.05 eV to phonons, so the emission peaks at 1.03 eV. Of that relaxation, 0.03 eV is the correction for the cell's size, mostly for the ions' polarisation beyond it. The motion and its forces are only those within the cell. They relax too little within the cell for the phonons' energy to be told from noise, but by a classical estimate the band is 0.12 eV wide at half its height at 300 K. As it came, that energy is 26 meV, for a Huang–Rhys factor of 2.0, which is only for information. The two states' parabolas cross 5.0 eV up, which is the classical barrier to capture without light. Any error in HSE06's gap passes into these energies.", "These numbers aren't settled, and are only for information. With the Fermi level at the valence-band top, the formation energy came out at 1.17 eV at a charge of +1, 0.97 eV at 0 and 1.11 eV at −1. Counted from the valence-band top, the runs put the level (0/−1) at 0.14 eV and the level (−1/−2) at 0.50 eV.", "With the Fermi level at the valence-band top, the formation energy is 1.65 eV at a charge of +2 and 6.26 eV at −4. By these runs those charges are never stable, and in a larger cell the defect may not keep them.", "With the Fermi level less than 0.78 eV below the conduction-band bottom its energy is below zero, so it would form until it had pushed the Fermi level back."]}, "run_times": {"this_property": ["Our DFT code, r²SCAN single point, 2 runs (8 atoms): 13 s (4×4×4 k-mesh) and 22 s (200 k-points) on 4 vCPUs.", "Our DFT code, r²SCAN single point with band energies, 3 runs (8 atoms): from 12 s (5×5×5 k-mesh, bands at 4 k-points) to 27 s (4×4×4 k-mesh, bands at 62 k-points) on 4 vCPUs (AMD EPYC), summing to 55 s.", "Our DFT code, HSE06 single point with band energies (8 atoms, 75 k-points, bands at 4 k-points): 96 s on 16 vCPUs (AMD EPYC).", "Our DFT code, r²SCAN DFPT Γ-point phonons, permittivity and Born charges with their ground state (8 atoms, 5×5×5 k-mesh, 8×8×8 k-mesh for the density and further k-points of its own for the field's response): 89 s on 16 vCPUs (AMD EPYC).", "pydefect, finite-size charge corrections, 23 runs: 2 to 3 s each on 4 vCPUs, summing to 53 s.", "Its runs, timed or not, include those on the perfect crystal, and any on an element, but not those behind its hull of competing phases."]}}